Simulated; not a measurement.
{"material": "amorphous SiO₂/largely crystalline HfO₂ with an oxide layer of 75% Dy and 25% Rb", "family": "dipole layers between amorphous silica and largely crystalline hafnia", "design": {"dopant": "Rb", "codopant": "Dy", "share": 75}, "added_cations_1e14_per_cm2": {"Dy": 5.44, "Rb": 1.81}, "method": "Learned potentials made this structure. NEP89 quenched the two films, and PET-MAD relaxed them, and then, with every mass set to 25 u, melted the middle of the stack at 5000 K, held it at 3200 K for 4.5 ps, cooled it to 1400 K in 9 ps and then to 100 K, and relaxed it. r²SCAN in our DFT code at 500 eV (PAW, Γ point, dipole correction) then relaxed it for up to 12 steps, towards 0.12 eV/Å. Atoms tagged 0 stayed where the potentials put them, and those tagged 2 moved as one body. The undoped stacks' and crystalline oxides' values were calculated beforehand in our DFT code, with the same PAW files. A threshold shift is the vacuum step of a blank, which is the same stack with a layer of HfO₂, less this stack's. The learned potential is poor for open 4f shells, so it melted Y in place of Dy, and only the DFT relaxation tells the two apart. There Dy is trivalent, with its 4f electrons held in the core, so their levels are left out of the gap.", "check_against_measurements": "This method missed its check: for six elements, differences between mean shifts were 0.32 V off, where 0.25 was allowed and predicting no change gives 0.44. That supports a large change's direction, and not its size. The other quantities are unchecked. Measured with Dy alone, in other stacks: about −0.25 V from a 1 nm cap, of which an unknown share reached the interface (Van Elshocht et al., Journal of Vacuum Science and Technology B 27, 209, 2009). No measured shift was compared for Rb.", "limits": "There is no silicon channel, gate metal or fixed charge, and the layer was put at the interface by hand. The potentials have no explicit long-range electrostatics. PET-MAD's energies favour large dipoles more than r²SCAN's do, so it probably exaggerates differences between layers. The slab's free faces can set its gap. The melt's height is fixed by an assumed volume for each oxide, which the added thickness mostly repeats.", "note": "This is one small glass. Its step scatters from glass to glass by 0.6 to 1.2 V, depending on the layer, so only the mean of many is a prediction. A state's shares are as our DFT code divides it among the atoms, and another division would give other shares.", "caution": "Some of these results are doubtful; see the notes after them.", "zero_of_the_shifts": "The blank only adds HfO₂ to HfO₂, which should shift nothing, yet its vacuum step lies 0.26 ± 0.05 V from that of the stack with no layer, for an unknown cause. So the zero of these shifts is unsure by about that much, and those from the blank were mostly more negative than the measured ones.", "threshold_shift_of_all_cells_V": {"mean": -0.789, "standard_error": 0.092, "cells": 127, "mean_from_the_stack_with_no_layer": -0.521}, "r2SCAN": {"vacuum_step_hafnia_less_silica_eV": -1.065, "slab_gap_eV": 4.02, "highest_filled_state_shares": {"O": 0.93, "Si": 0.0, "Hf": 0.04, "Dy": 0.02, "Rb": 0.0}, "lowest_empty_state_shares": {"O": 0.44, "Si": 0.0, "Hf": 0.56, "Dy": 0.0, "Rb": 0.0}, "threshold_shift_V": -0.841, "largest_force_left_eV_per_angstrom": 0.112, "dopants": {"Dy": {"effective_coordination_number": 4.89, "oxygen_bond_angstrom": 2.236, "share_of_its_oxygens_on_Si": 0.46, "share_of_its_oxygens_on_Hf": 0.54}, "Rb": {"effective_coordination_number": 7.13, "oxygen_bond_angstrom": 3.01, "share_of_its_oxygens_on_Si": 0.73, "share_of_its_oxygens_on_Hf": 0.33}}, "Si_O_Si_bridges": 43, "oxygens_on_one_Si": 10, "O_O_bonds": 0}, "structure_from_the_learned_potentials": {"cell_angstrom": [10.5, 10.5, 29.0], "elements": "O O O O O Si O Si O O O O Si O Si O Si O Si O O O O Si O Si Si Si O Si O O O Si O Si Si O Si Si O O Si O O Si O Si O O O O O O O Si Si O O O O Si O O O O O O Si O O Si O Hf O O O O Hf Hf O O Hf O O Hf O O Hf O Hf O O O O O Hf O Hf O O O O O O O Hf O O O Hf Hf Hf O O Hf O Hf Hf O O O Hf Hf Hf O O O O O O Hf Hf Hf O O Hf O O O O O O Hf O Dy Dy O Dy O O O Rb O Dy Dy O Rb O O O Dy", "tags": "000101110101011001100000000101101110000000101101110011000101111110111101122221211211221121212222121122221221211221121212221111222112111211111212111111111111111111", "positions_angstrom": [[1.98, 3.914, 7.776], [7.871, 2.614, 7.894], [5.545, 5.747, 6.398], [7.616, 6.185, 11.435], [4.013, 0.08, 5.818], [2.388, 2.2, 11.169], [2.975, 3.229, 10.047], [0.335, 6.53, 10.616], [9.98, 6.447, 5.016], [8.494, 1.824, 10.431], [4.756, 4.007, 8.166], [4.416, 7.683, 9.797], [0.583, 4.335, 8.506], [6.89, 8.594, 10.239], [3.226, 8.108, 10.875], [0.914, 9.46, 8.756], [7.845, 2.907, 6.279], [10.118, 5.531, 11.807], [2.051, 10.482, 9.335], [8.814, 4.104, 5.758], [8.344, 1.584, 5.444], [6.611, 7.559, 8.075], [1.002, 4.284, 5.363], [5.262, 9.753, 6.434], [1.362, 9.98, 6.242], [8.335, 0.04, 5.966], [10.143, 5.045, 5.857], [8.094, 1.996, 12.023], [5.351, 8.254, 5.811], [9.239, 4.498, 16.015], [8.171, 3.654, 12.29], [2.798, 0.661, 8.07], [9.554, 7.496, 10.235], [8.08, 7.768, 11.038], [3.746, 1.409, 11.747], [9.176, 7.733, 5.655], [5.084, 4.227, 6.596], [10.095, 8.07, 6.952], [2.203, 3.553, 6.188], [0.196, 9.522, 7.307], [6.27, 3.27, 6.028], [4.989, 9.603, 8.021], [5.176, 2.191, 11.815], [9.394, 0.018, 7.221], [9.058, 1.253, 13.036], [4.441, 3.858, 9.754], [2.123, 1.965, 5.883], [4.517, 4.992, 12.51], [6.552, 1.474, 12.278], [4.552, 5.1, 10.84], [6.756, 10.362, 6.305], [8.835, 9.25, 5.037], [1.688, 7.379, 10.916], [3.692, 8.156, 12.377], [10.26, 2.956, 8.679], [2.582, 0.539, 6.47], [6.294, 7.138, 6.528], [2.934, 9.595, 10.317], [7.734, 7.048, 5.847], [5.588, 5.844, 13.356], [8.535, 4.38, 9.825], [8.604, 4.898, 11.352], [9.515, 5.053, 14.499], [3.071, 5.395, 13.168], [1.472, 1.114, 10.343], [10.331, 5.324, 7.459], [5.521, 2.768, 10.323], [0.89, 5.328, 9.71], [8.738, 2.868, 9.218], [4.879, 3.416, 12.844], [3.7, 4.014, 5.78], [5.682, 8.432, 9.081], [3.718, 10.152, 18.561], [1.788, 7.492, 22.456], [5.286, 0.808, 23.984], [0.038, 1.122, 22.157], [5.284, 3.616, 23.921], [0.223, 2.353, 18.165], [8.789, 2.241, 22.451], [5.073, 1.311, 18.197], [2.817, 1.401, 16.526], [1.786, 0.809, 23.979], [3.315, 3.723, 19.884], [3.761, 9.056, 15.657], [5.289, 8.869, 23.93], [5.289, 7.493, 22.46], [8.972, 4.786, 19.438], [9.005, 10.02, 19.576], [3.539, 10.157, 23.555], [1.858, 2.514, 20.367], [0.039, 10.159, 23.553], [7.155, 8.117, 18.064], [3.537, 1.123, 22.163], [8.788, 6.056, 23.981], [5.283, 6.055, 23.983], [7.042, 8.901, 21.978], [1.803, 3.085, 16.904], [0.037, 6.375, 22.161], [10.197, 8.737, 16.406], [5.34, 7.957, 20.308], [1.786, 6.055, 23.977], [3.537, 6.376, 22.161], [1.784, 3.616, 23.916], [7.037, 6.376, 22.168], [8.763, 2.936, 16.09], [3.531, 3.645, 21.966], [0.035, 4.905, 23.546], [0.924, 9.471, 18.096], [0.037, 8.896, 21.975], [6.804, 2.621, 18.231], [0.045, 3.57, 19.737], [3.534, 4.906, 23.547], [5.286, 2.241, 22.454], [8.665, 8.085, 15.421], [3.148, 7.222, 18.152], [7.039, 10.159, 23.559], [5.192, 2.734, 20.313], [1.786, 2.24, 22.448], [7.145, 9.029, 19.876], [1.791, 8.867, 23.925], [8.786, 3.617, 23.92], [0.032, 3.647, 21.963], [1.587, 6.216, 17.342], [2.488, 10.008, 16.694], [10.436, 8.616, 19.684], [0.8, 10.146, 15.414], [7.036, 3.65, 21.968], [7.038, 1.126, 22.17], [8.789, 8.868, 23.933], [1.707, 4.766, 19.09], [1.219, 7.485, 15.871], [7.036, 4.906, 23.552], [7.057, 3.712, 19.848], [3.54, 8.454, 19.608], [8.69, 7.544, 20.292], [8.792, 0.81, 23.981], [8.1, 6.319, 18.393], [1.737, 7.858, 20.364], [2.56, 4.869, 16.235], [8.008, 5.449, 16.584], [8.804, 2.421, 20.287], [3.546, 8.899, 21.974], [8.83, 10.461, 16.537], [8.789, 7.495, 22.461], [0.956, 2.829, 15.121], [4.059, 7.397, 14.315], [1.117, 4.453, 13.679], [6.083, 7.899, 14.817], [8.59, 1.298, 18.253], [10.094, 7.287, 18.089], [3.744, 3.019, 18.126], [0.058, 4.743, 16.964], [5.827, 3.54, 15.624], [5.779, 0.731, 16.532], [9.846, 1.353, 15.033], [7.693, 6.798, 13.975], [6.469, 5.429, 19.16], [0.481, 9.679, 12.455], [6.443, 0.209, 19.205], [1.483, 2.905, 12.259], [8.389, 8.342, 12.485], [6.775, 9.299, 16.203]]}, "structure_after_r2SCAN": {"cell_angstrom": [10.5, 10.5, 29.0], "elements": "O O O O O Si O Si O O O O Si O Si O Si O Si O O O O Si O Si Si Si O Si O O O Si O Si Si O Si Si O O Si O O Si O Si O O O O O O O Si Si O O O O Si O O O O O O Si O O Si O Hf O O O O Hf Hf O O Hf O O Hf O O Hf O Hf O O O O O Hf O Hf O O O O O O O Hf O O O Hf Hf Hf O O Hf O Hf Hf O O O Hf Hf Hf O O O O O O Hf Hf Hf O O Hf O O O O O O Hf O Dy Dy O Dy O O O Rb O Dy Dy O Rb O O O Dy", "tags": "000101110101011001100000000101101110000000101101110011000101111110111101122221211211221121212222121122221221211221121212221111222112111211111212111111111111111111", "positions_angstrom": [[1.98, 3.914, 7.776], [7.871, 2.614, 7.894], [5.545, 5.747, 6.398], [7.614, 6.281, 11.366], [4.013, 0.08, 5.818], [2.356, 2.288, 11.177], [2.972, 3.316, 10.072], [0.34, 6.591, 10.54], [9.98, 6.447, 5.016], [8.436, 1.878, 10.418], [4.756, 4.007, 8.166], [4.419, 7.731, 9.814], [0.583, 4.335, 8.506], [6.901, 8.678, 10.188], [3.223, 8.173, 10.876], [0.914, 9.46, 8.756], [7.845, 2.907, 6.279], [10.104, 5.611, 11.727], [2.032, 10.517, 9.339], [8.814, 4.104, 5.758], [8.344, 1.584, 5.444], [6.611, 7.559, 8.075], [1.002, 4.284, 5.363], [5.262, 9.753, 6.434], [1.362, 9.98, 6.242], [8.335, 0.04, 5.966], [10.143, 5.045, 5.857], [8.044, 2.091, 12.001], [5.351, 8.254, 5.811], [9.235, 4.905, 15.883], [8.138, 3.749, 12.256], [2.798, 0.661, 8.07], [9.56, 7.546, 10.138], [8.101, 7.844, 10.953], [3.695, 1.526, 11.828], [9.176, 7.733, 5.655], [5.084, 4.227, 6.596], [10.095, 8.07, 6.952], [2.203, 3.553, 6.188], [0.196, 9.522, 7.307], [6.27, 3.27, 6.028], [4.989, 9.603, 8.021], [5.138, 2.288, 11.856], [9.394, 0.018, 7.221], [9.041, 1.363, 12.985], [4.451, 3.902, 9.753], [2.123, 1.965, 5.883], [4.564, 5.156, 12.446], [6.516, 1.569, 12.325], [4.622, 5.183, 10.776], [6.756, 10.362, 6.305], [8.835, 9.25, 5.037], [1.691, 7.427, 10.881], [3.666, 8.267, 12.38], [10.26, 2.956, 8.679], [2.582, 0.539, 6.47], [6.294, 7.138, 6.528], [2.934, 9.657, 10.317], [7.734, 7.048, 5.847], [5.609, 6.035, 13.298], [8.533, 4.432, 9.792], [8.582, 4.984, 11.312], [9.536, 5.389, 14.355], [3.103, 5.557, 13.047], [1.477, 1.176, 10.33], [10.331, 5.324, 7.459], [5.493, 2.788, 10.339], [0.909, 5.364, 9.677], [8.728, 2.909, 9.212], [4.9, 3.579, 12.816], [3.7, 4.014, 5.78], [5.683, 8.455, 9.072], [3.693, 10.612, 18.342], [1.713, 8.093, 22.238], [5.21, 1.41, 23.766], [-0.038, 1.724, 21.94], [5.21, 4.217, 23.704], [0.203, 2.814, 17.982], [8.714, 2.843, 22.233], [4.982, 1.792, 17.913], [2.881, 1.835, 16.417], [1.71, 1.41, 23.761], [3.268, 4.28, 19.686], [3.762, 9.448, 15.471], [5.214, 9.47, 23.712], [5.214, 8.094, 22.243], [8.908, 5.338, 19.222], [8.937, 10.559, 19.353], [3.464, 10.759, 23.338], [1.799, 3.077, 20.154], [-0.036, 10.761, 23.336], [7.102, 8.659, 17.842], [3.462, 1.725, 21.946], [8.713, 6.658, 23.763], [5.208, 6.657, 23.766], [6.967, 9.502, 21.761], [1.811, 3.533, 16.77], [-0.038, 6.977, 21.944], [10.148, 9.2, 16.227], [5.277, 8.505, 20.096], [1.711, 6.657, 23.759], [3.462, 6.977, 21.943], [1.709, 4.217, 23.699], [6.962, 6.978, 21.951], [8.744, 3.352, 15.992], [3.456, 4.247, 21.749], [-0.04, 5.506, 23.328], [0.908, 9.946, 17.901], [-0.038, 9.497, 21.758], [6.692, 3.156, 18.017], [-0.024, 4.092, 19.5], [3.459, 5.507, 23.33], [5.211, 2.843, 22.237], [8.635, 8.551, 15.208], [3.097, 7.705, 17.957], [6.964, 10.76, 23.342], [5.125, 3.314, 20.124], [1.711, 2.842, 22.23], [7.076, 9.588, 19.651], [1.716, 9.468, 23.707], [8.711, 4.219, 23.702], [-0.042, 4.248, 21.745], [1.532, 6.689, 17.152], [2.485, 10.429, 16.487], [10.37, 9.16, 19.476], [0.797, 10.599, 15.25], [6.961, 4.251, 21.751], [6.963, 1.728, 21.952], [8.714, 9.469, 23.715], [1.655, 5.309, 18.902], [1.172, 7.945, 15.673], [6.961, 5.508, 23.335], [6.98, 4.25, 19.621], [3.47, 8.954, 19.407], [8.614, 8.094, 20.065], [8.717, 1.411, 23.763], [8.034, 6.848, 18.179], [1.661, 8.404, 20.162], [2.512, 5.352, 16.041], [8.013, 5.915, 16.368], [8.726, 2.977, 20.048], [3.471, 9.501, 21.756], [8.804, 10.91, 16.359], [8.714, 8.096, 22.243], [0.978, 3.218, 15.014], [4.03, 7.591, 14.345], [1.136, 4.723, 13.489], [6.041, 8.097, 14.805], [8.477, 1.819, 18.024], [10.033, 7.794, 17.884], [3.699, 3.554, 17.931], [0.032, 5.173, 16.85], [5.816, 4.022, 15.492], [5.771, 1.202, 16.299], [9.862, 1.761, 14.906], [7.691, 7.046, 13.948], [6.399, 5.968, 18.908], [0.455, 9.764, 12.457], [6.368, 0.761, 18.982], [1.399, 3.016, 12.21], [8.42, 8.458, 12.376], [6.737, 9.738, 15.945]]}, "notes_on_the_results": {"known_limit": "Where our DFT code holds a lanthanide's 4f shell in the core, it uses pslibrary's PAW files with an added f projector. That projector was set by agreement with VASP, so a repeat in VASP isn't wholly independent. "}, "run_times": ["melt and quench of 2 cells with the learned potential PET-MAD, 64 runs (162 atoms): 2,013 to 7,165 s each on 4 vCPUs (AMD EPYC, Intel Xeon).", "r²SCAN relaxation in our DFT code, 127 runs (162 atoms): 134 to 1,082 s each on 16 vCPUs (AMD EPYC, Intel Xeon).", "HSE06 single point in our DFT code, 4 runs (162 atoms): 441 to 840 s each on 16 vCPUs (AMD EPYC, Intel Xeon)."]}